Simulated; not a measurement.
{"formula": "Ba2Pt5Au12", "space_group": "R-3m", "property": "plasma frequency and Fermi velocity", "method": {"name": "r²SCAN", "program": "The DFT code and BoltzTraP2 26.3.1", "known_error": "In our tests on 28 metals, its plasma frequencies missed the measured ones by 13% in the median and were mostly too high, most of all in the magnets Fe and FeSn, at 1.7 and 2.6 times the measured."}, "notes": ["BoltzTraP2 interpolated the bands from 9205 irreducible k-points. The sums over the Fermi surface are at 300 K, without spin–orbit coupling. The plasma frequency is Drude's, unscreened. All electrons are taken to have one mean free path λ, which isn't calculated. Correlations that make electrons heavier are left out."], "structure": {"cell": {"a": 9.594, "c": 13.992}, "sites": [["Ba", "6c", 0, 0, 0.3353], ["Pt", "6c", 0, 0, 0.1005], ["Pt", "9d", 0.5, 0, 0.5], ["Au", "18f", 0.2964, 0, 0], ["Au", "18h", 0.1652, 0.8348, 0.1806]], "relaxed_in": "r²SCAN", "starting_structure": "a calculated one from the Alexandria database"}, "values": {"plasma_frequency_eV": 3.44, "rms_fermi_velocity_1e5_m_per_s": 4.52, "resistivity_times_mean_free_path_1e-16_ohm_m2": 20.7, "lowest_plasma_frequency_eV": 3.22, "highest_plasma_frequency_eV": 3.86, "resistivity_times_mean_free_path_along_best_axis_1e-16_ohm_m2": 18.0, "resistivity_times_mean_free_path_along_worst_axis_1e-16_ohm_m2": 22.4}, "ground_state": {"method": "r²SCAN", "program": "dft", "energy_above_hull_meV_per_atom": 59, "magnetic_order": "none"}, "notes_on_the_results": {"notes": ["The plasma frequency is 3.22 eV in the ab plane and 3.86 along c, with a root mean square of 3.44. On their own k-mesh, these sums have 0.43 states per eV and atom at the Fermi level.", "The resistivity times λ is 22.4 × 10⁻¹⁶ Ω m² in the ab plane and 18.0 along c, with a harmonic mean of 20.7."]}, "run_times": {"this_property": ["r²SCAN single point with band energies, 33 runs (19 atoms, 112 k-points): from 20 s (bands at 31 k-points) to 4.5 min (bands at 624 k-points) on 16 vCPUs, summing to 68 min.", "BoltzTraP2, band interpolation and Boltzmann transport, 5 runs (19 atoms, 7 bands): from 2 s (31 irreducible k-points) to 11 s (1,248 irreducible k-points) on 4 vCPUs (AMD EPYC), summing to 25 s.", "BoltzTraP2, band interpolation and Boltzmann transport, 2 runs (19 atoms, 7 bands): 63 s (3,488 irreducible k-points) and 6.3 min (9,205 irreducible k-points) on 32 vCPUs (AMD EPYC).", "Together these used 22 vCPU-hours."]}}